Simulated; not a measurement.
{"formula": "Ni2Mo3O8", "space_group": "P6_3mc", "property": "relaxed structure and formation energy", "method": {"name": "r²SCAN+U (U = 2.4 eV on Ni and 2.7 eV on Mo)", "program": "our DFT code", "known_error": "On oxides and halides with a U in our tests, it missed measured formation enthalpies by 0.03 eV per atom and volumes by 1% on average. Its competing phases and elements may have used one too. Put on one zero, their energies agreed within 0.13 meV per atom in nine of ten, but about one magnetic run in fifty ended in another state."}, "notes": ["DFT took every step of the relaxation. No distortion of lower symmetry was looked for, except any that an order of spins or orbitals brings, so the crystal may be unstable against one.", "The hull is built from a list of measured and predicted phases of these elements, in the same method. Most of those were relaxed by a learned potential and then loosely by DFT, which in a few left the potential's cell as it was.", "The energies of the metals with a U, and of O₂, F₂ and Cl₂, each have a shift that is fitted to measured formation enthalpies.", "A label such as Ni1 counts that element's sites, in the structure's order.", "The formation energy is relative to Ni's fitted energy, Mo's fitted energy and O₂'s fitted energy.", "Our list of phases has no other structure of this formula, so none was compared.", "The relaxed crystal is itself among the listed phases, one from the Materials Project.", "In r²SCAN+U, our DFT code puts Mo₂O₃, of which our lists have no measured sample, 0.2 eV per Mo below a mixture of Mo and MoO₂, with the metal at its fitted energy. VASP, whose U acts on other orbitals, puts it 0.1 eV above. So the energy of a reaction in which trivalent Mo changes its valence is unsure by a few tenths of an eV per Mo, which can bear on the energy above the hull.", "In our tests on oxides of divalent Mn or Ni, the gap in r²SCAN with a U was mostly too narrow, by up to 1.8 eV.", "r²SCAN+U can choose the wrong magnetic order, or give one to a crystal that really has none."], "caution": "Some of these results are doubtful; see the notes after them.", "structure": {"cell": {"a": 5.745, "c": 9.937}, "sites": [["Ni", "2b", "1/3", "2/3", 0], ["Ni", "2b", "1/3", "2/3", 0.438], ["Mo", "6c", 0.1455, 0.8545, 0.7007], ["O", "2a", 0, 0, 0.0584], ["O", "2b", "1/3", "2/3", 0.8027], ["O", "6c", 0.1691, 0.8309, 0.3165], ["O", "6c", 0.4886, 0.5114, 0.5843]], "relaxed_in": "r²SCAN+U (U = 2.4 eV on Ni and 2.7 eV on Mo)", "before_relaxation": {"source": "a calculated one from the Materials Cloud three-dimensional crystals database, as copied in the data set Massive Atomic Diversity", "space_group": "P6_3mc", "cell": {"a": 5.716, "c": 9.748}, "sites": [["Ni", "2b", "1/3", "2/3", 0], ["Ni", "2b", "1/3", "2/3", 0.4347], ["Mo", "6c", 0.1466, 0.8534, 0.6994], ["O", "2a", 0, 0, 0.0565], ["O", "2b", "1/3", "2/3", 0.8033], ["O", "6c", 0.1706, 0.8294, 0.3167], ["O", "6c", 0.4892, 0.5108, 0.58]]}}, "values": {"formation_energy_eV_per_atom": -1.674, "energy_above_hull_meV_per_atom": 127, "band_gap_eV": 2.25, "gap_is_direct": false, "least_direct_gap_eV": 2.28, "density_g_per_cm3": 6.23, "volume_Å3_per_atom": 10.92, "magnetic_order": "ferromagnetic", "kind_of_order_is_decided_in_this_method": false, "net_moment_μB_per_formula_unit": 4.0, "dimensions_of_bonding": 3, "is_polar": true, "nearest_neighbours_Å": {"Mo–O": 1.95, "Ni–O": 1.96}, "neighbours": {"Ni1": "4 O at 1.96 Å [NiO₄ tetrahedron, angles 103 to 115°]", "Ni2": "6 O (3 at 2.03 and 3 at 2.12 Å) [NiO₆ octahedron, angles 78 to 97°]", "Mo": "6 O at 1.95 to 2.13 Å and 2 Mo at 2.51 Å [MoO₆ octahedron, angles 79 to 101°]", "O1": "3 Mo at 2.02 Å", "O2": "1 Ni at 1.96 Å and 3 Mo at 2.13 Å", "O3": "2 Mo at 1.95 Å and 1 Ni at 2.03 Å", "O4": "2 Ni at 1.96 and 2.12 Å and 2 Mo at 2.08 Å"}, "shortest_distances_of_other_pairs_Å": {"Ni–Mo": 3.21, "Ni–Ni": 3.37}, "lowest_mixture_of_other_formulas": [{"formula": "MoO2", "space_group": "P4_2/mnm", "share_of_atoms": 0.692, "formation_energy_eV_per_atom": -2.052, "structure_is_from": "the Materials Project"}, {"formula": "NiO", "space_group": "Fm-3m", "share_of_atoms": 0.308, "formation_energy_eV_per_atom": -1.234, "structure_is_from": "the Materials Project"}], "energy_above_that_mixture_meV_per_atom": 127}, "measured": ["Measured: band gap 1.7 eV (polar hexagonal A2Mo3O8 (kamiokite type), single crystal, optical transmittance)."], "notes_on_the_results": {"notes": ["Through its 4 O, Ni1 shares corners with 3 Ni (Ni–O–Ni 111°) and 9 Mo. Through its 6 O, Ni2 shares edges with 3 Mo, and corners with 3 Ni (Ni–O–Ni 111°) and 6 Mo. Through its 6 O, Mo shares edges with 1 Ni and 4 Mo, and corners with 5 Ni.", "Started from a learned potential's guess instead, DFT ends with 24 of the 26 atoms over 0.15 Å from the places that are given, by up to 0.38 Å for Ni, in a cell that is strained by up to 9%, and with other spins. That is 31 meV lower for all 26 atoms together, though on another k-mesh.", "The magnetic order is undecided, since the lowest states are too close to rank with confidence.", "Occupations of the d shells' natural orbitals, out of 1 for each spin, with U = 2.7 eV on Mo and 2.4 eV on Ni: Ni1, majority 1.00 × 2, 0.99 × 3 and minority 1.00 × 2, 0.99, 0.12 × 2; Ni2, majority 1.00 × 3, 0.99 × 2 and minority 0.99 × 3, 0.14 × 2; Mo, majority 0.62, 0.57, 0.35, 0.32, 0.29 and minority 0.62, 0.57, 0.35, 0.32, 0.28.", "The electrons with a U may settle in several states, and this is the lowest that a search found in this cell.", "The band gap is indirect, from M to K. Both edges of the gap belong to the minority spin. The least direct gap within one spin lies at M.", "A U works against bonds between atoms of Mo or W, and favours moments in their place. In our tests on real crystals that kept such bonds, the U raised the energies above the hull of four oxides of the type A₂Mo₃O₈ by 90 to 125 meV per atom, but those of two other oxides by under 40. There are such bonds in this crystal, whose energy above the hull may therefore be much too high, unless the competing phases have them too."]}, "run_times": {"relaxation_and_ground_state": ["The learned potential PET-OMat, first guess at the structure, which DFT may not use (26 atoms): 15 s on 4 vCPUs (AMD EPYC).", "Our DFT code, r²SCAN+U single point, 2 runs (26 atoms, 48 k-points, spin-polarised): 2.8 to 3.4 min each on 4 vCPUs.", "Our DFT code, r²SCAN+U search for the lowest filling of the orbitals, 5 runs (26 atoms, spin-polarised, light settings): from 44 s to 31 min (both of those: 18 k-points) on 4 vCPUs (Intel Xeon), summing to 47 min.", "Our DFT code, r²SCAN+U single point, 57 runs (26 atoms): from 17 s (32 k-points, light settings) to 17 min (48 k-points, spin-polarised) on 4 vCPUs, summing to 62 min.", "Our DFT code, r²SCAN+U single point, 48 runs (spin-polarised): from 13 s (52 atoms, 16 k-points, light settings) to 2.0 min (52 atoms, 96 k-points) on 16 vCPUs, summing to 22 min.", "Our DFT code, r²SCAN+U relaxation, 3 runs (26 atoms, spin-polarised): from 2.4 min (120 k-points, 2 steps) to 3.1 min (48 k-points, 7 steps) on 4 vCPUs (Intel Xeon), summing to 8.1 min.", "Our DFT code, r²SCAN+U relaxation, 7 runs (spin-polarised): from 16 s (26 atoms, 32 k-points, 6 steps) to 78 s (52 atoms, 16 k-points, 8 steps) on 16 vCPUs, summing to 5.8 min.", "Our DFT code, r²SCAN+U relaxation (26 atoms, 120 k-points, spin-polarised, 2 steps): 5 s on one H100 GPU.", "Our DFT code, r²SCAN+U single point with band energies, 2 runs (26 atoms, 192 k-points, spin-polarised): 39 s (bands at 26 k-points) and 46 s (bands at 49 k-points) on 16 vCPUs (Intel Xeon).", "Together these used 16 vCPU-hours and 5 s of an H100."]}}